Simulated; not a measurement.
{"formula": "SrCo2(HAsO4)(AsO4)(OH)·H2O", "space_group": "P2_1/c", "property": "a calculation that gave no result", "of": {"calculation": "Bader's analysis"}, "method": {"name": "Bader's analysis, for the crystal as relaxed in r²SCAN+U (U = 2.3 eV on Co)", "program": "dft"}, "notes": ["The remaining notes are on the crystal's structure and ground state.", "In our tests on oxides, the gap in r²SCAN with a U missed measured ones by 0.5 eV on average, and was about as often too wide as too narrow.", "r²SCAN+U can choose the wrong magnetic order, or give one to a crystal that really has none."], "caution": "The crystal's structure or ground state is in some doubt; see the notes after the results.", "structure": {"cell": {"a": 7.505, "b": 12.907, "c": 9.105, "beta": 114.16}, "sites": [["Sr", "4e", 0.4948, 0.1297, 0.2448], ["Co", "2a", 0, 0, 0], ["Co", "2c", 0, 0, 0.5], ["Co", "4e", 0.0084, 0.2492, 0.0042], ["H", "4e", 0.0619, 0.1249, 0.2919], ["H", "4e", 0.1768, 0.6285, 0.3868], ["H", "4e", 0.2604, 0.1275, 0.4626], ["H", "4e", 0.3896, 0.5855, 0.5988], ["As", "4e", 0.2826, 0.1184, 0.8212], ["As", "4e", 0.281, 0.6331, 0.8305], ["O", "4e", 0.0494, 0.6238, 0.388], ["O", "4e", 0.1152, 0.1243, 0.4157], ["O", "4e", 0.1176, 0.6232, 0.9161], ["O", "4e", 0.1786, 0.1227, 0.9539], ["O", "4e", 0.2314, 0.7416, 0.7147], ["O", "4e", 0.2456, 0.0082, 0.7148], ["O", "4e", 0.2581, 0.2268, 0.7149], ["O", "4e", 0.2682, 0.5314, 0.7064], ["O", "4e", 0.4701, 0.612, 0.5428], ["O", "4e", 0.4976, 0.1403, 0.5181]], "relaxed_in": "r²SCAN+U (U = 2.3 eV on Co)", "starting_structure": "a calculated one from the Materials Project"}, "ground_state": {"method": "r²SCAN+U", "program": "dft", "energy_above_hull_meV_per_atom": 0, "magnetic_order": "antiferromagnetic", "kind_of_order_is_decided_in_this_method": false}, "notes_on_the_results": {"notes": ["The DFT code has no result, since this run didn't finish.", "The remaining notes are on the crystal's structure and ground state.", "The magnetic order is undecided, since the lowest states are too close to rank with confidence."]}, "run_times": {"this_calculation": ["r²SCAN+U single point with Bader charges, stopped by an error, 2 runs (76 atoms, 48 k-points, spin-polarised): 20 to 21 min each on 16 vCPUs (Intel Xeon).", "r²SCAN+U single point with Bader charges, stopped by an error (76 atoms, 48 k-points, spin-polarised): 15 min on 32 vCPUs (AMD EPYC).", "Together these used 19 vCPU-hours."]}}